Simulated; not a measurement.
{"formula": "EuOs4Sb12", "space_group": "Im-3", "property": "relaxed structure and ground state", "method": {"name": "B3LYP", "program": "our DFT code", "in_general": "The crystal is relaxed with density functional theory in our DFT code, a plane-wave PAW code, using B3LYP, a hybrid functional that was fitted to molecules, with a fifth of exact exchange, with spin. DFT starts from a learned potential's guess (PET-MAD or PET-OMat) where that lies near the starting structure, and from the starting structure too where the guess goes far. A few collinear magnetic orders are tried wherever a moment survives, and the relaxation keeps the starting symmetry unless such an order lowers it. All this is at 0 K, for perfectly ordered crystals, without zero-point energy, spin–orbit coupling, a Hubbard U or long-range dispersion forces. Here r²SCAN relaxes each crystal first and searches its magnetic orders. B3LYP then relaxes it again on a coarser k-mesh, and its energy is corrected to the usual mesh by the change that r²SCAN shows between the two. In HSE06, where we tested it, that leaves an error of about 2 meV per atom in an insulator, and up to 20 in a metal. Where both functionals give a crystal no moments and a gap of over 0.15 eV, and r²SCAN shows that the coarser mesh displaces its structure, that is corrected in the same way.", "caveats": ["With divalent europium a hybrid's gap can depend on the code. In HSE06, on the same structures of 18 such crystals, VASP's gap was 6 to about 75% narrower than that of our DFT code, with a median of 13%. The difference was mostly about 0.2 eV, so it matters most in narrow gaps. Our DFT code is probably nearer to HSE06's own result, since its all-electron and PAW gaps agreed within 3% in three such crystals, though no independent code has confirmed that."]}, "notes": ["Eu's 4f electrons are in the valence. Functionals often place such levels poorly, and we haven't tested B3LYP on them."], "caution": "Some of these results are doubtful; see the notes after them.", "values": {"volume_Å3_per_atom": 25.06, "density_g_per_cm3": 9.25, "band_gap_eV": 0.61, "magnetic_order": "antiferromagnetic", "net_spin_moment_μB_per_formula_unit": 0.0, "largest_atomic_spin_moment_μB": 6.97}, "structure": {"cell": {"a": 9.48}, "sites": [["Eu", "2a", 0, 0, 0], ["Os", "8c", 0.25, 0.25, 0.25], ["Sb", "24g", 0, 0.1572, 0.3428]], "relaxed_in": "B3LYP", "starting_structure": "a calculated one from the Materials Project", "before_relaxation": {"space_group": "Im-3", "cell": {"a": 9.659}, "sites": [["Eu", "2a", 0, 0, 0], ["Os", "8c", 0.25, 0.25, 0.25], ["Sb", "24g", 0, 0.1569, 0.3396]]}}, "notes_on_the_results": {"notes": ["Relaxed EuOs₄Sb₁₂: space group Im-3, 17 atoms in the primitive cell, 25.06 Å³ per atom, 9.25 g/cm³", "Neighbours: Eu has 12 Sb at 3.58 Å. Os has 6 Sb at 2.68 Å [octahedron, angles 84 to 96°]. Sb has 2 Os at 2.68 Å (125° apart), 2 Sb at 2.98 Å and 1 Eu at 3.58 Å.", "Elemental Sb couldn't be calculated in B3LYP, so there is no formation energy.", "Magnetism: undecided, since B3LYP can't rank its best parallel and opposed orders. The results here are for the one that is antiferromagnetic, with no net moment. Spins are opposed in all of the Eu–Eu pairs at 8.21 Å and in none at 9.48 Å. The spins form alternating (100) layers, 4.7 Å apart. The moments within atomic spheres, whose radii are about 0.4 of each atom's shortest bond and so grow with it, are Eu ±6.97 μB. With these spins parallel, the net moment is 5.50 μB per formula unit, which counts the spin outside the spheres too. r²SCAN searched the magnetic orders from three collinear starts, and its best with opposed spins was then relaxed in B3LYP, as were parallel spins. In B3LYP it lies 17.1 meV per Eu below them, give or take 340 on these k-meshes, which is too little to rank them. The order that can't be ranked against this one has a net moment. So that difference isn't given as the energy between orders. In r²SCAN itself, the best order with opposed spins lies 21 meV per Eu above parallel spins.", "B3LYP began from r²SCAN's result, and ran on a coarser k-mesh. r²SCAN makes this crystal a metal, unlike B3LYP, so it can't correct the energy for that mesh, which may leave it off by a few meV per atom.", "r²SCAN had relaxed the crystal to 24.21 Å³ per atom.", "Band gap (B3LYP): 0.61 eV on the run's own k-mesh. The search for edges between its points didn't find this state of the orbitals again, so the gap may be smaller."], "on_the_method": {"caveats": ["The search for edges between its points didn't find this state of the orbitals again, so the gap may be smaller."]}}, "run_times": {"this_calculation": ["Our DFT code, r²SCAN single point, 4 runs (spin-polarised): from 14 s (17 atoms, 3×3×3 k-mesh) to 31 s (34 atoms, 4 k-points) on 4 vCPUs (Intel Xeon), summing to 88 s.", "Our DFT code, r²SCAN single point, 8 runs (spin-polarised): from 9 s (17 atoms, 5×5×5 k-mesh, light settings) to 52 s (34 atoms, 64 k-points, light settings) on 16 vCPUs, summing to 3.4 min.", "Our DFT code, r²SCAN relaxation, 2 runs (spin-polarised): 24 s (17 atoms, 5×5×5 k-mesh, 5 steps) and 52 s (34 atoms, 54 k-points, 3 steps) on 16 vCPUs.", "Our DFT code, B3LYP single point, 2 runs (17 atoms, 2×2×2 k-mesh, spin-polarised): 1.9 to 4.7 min each on 16 vCPUs.", "Our DFT code, B3LYP single point, 3 runs (34 atoms, spin-polarised): from 2.8 min (4 k-points) to 6.2 min (2×2×2 k-mesh) on 32 vCPUs (AMD EPYC), summing to 14 min.", "Our DFT code, PBEsol+U single point, 6 runs (spin-polarised): from 7 s (17 atoms, 2×2×2 k-mesh) to 25 s (34 atoms, 4 k-points) on 4 vCPUs (Intel Xeon), summing to 92 s.", "Our DFT code, PBEsol+U search for the lowest filling of the orbitals, 3 runs (spin-polarised, light settings): from 14 s (17 atoms, 2×2×2 k-mesh) to 2.2 min (34 atoms, 4 k-points) on 4 vCPUs (Intel Xeon), summing to 3.7 min.", "Our DFT code, B3LYP single point (34 atoms, 4 k-points, spin-polarised): 21 s on 32 vCPUs (AMD EPYC).", "Our DFT code, B3LYP relaxation (17 atoms, 2×2×2 k-mesh, spin-polarised, 5 steps): 4.2 min on 16 vCPUs (AMD EPYC).", "Our DFT code, B3LYP relaxation (34 atoms, 4 k-points, spin-polarised, 5 steps): 3.9 min on 32 vCPUs (AMD EPYC).", "Our DFT code, r²SCAN single point with band energies (34 atoms, 108 k-points, bands at 32 k-points, spin-polarised): 1.8 min on 16 vCPUs (Intel Xeon).", "Together these used 15 vCPU-hours."]}}